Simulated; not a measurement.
{"material": "amorphous Ga₀.₉Si₀.₁O₁.₅₅ on Si", "family": "amorphous insulators on silicon, germanium and other cubic channels", "design": {"channel": "Si", "host": "Ga", "guest": "Si", "share": 0.1, "nitrogen": 0}, "what": "one periodic stack of amorphous Ga₀.₉Si₀.₁O₁.₅₅ and Si(001), with two interfaces", "formula": "Ga48O98Si93", "method": "A stack is periodic, with two abrupt interfaces on Si(001), and has no native oxide, interlayer, hydrogen or fixed charge. The insulator has just enough extra anions to take the electrons of the faces' cut bonds. The insulator was melted and quenched between the faces by the learned potential PET-MAD, with every mass set to 25 u, under restraints that keep the channel whole, its back bonds free of anions, the anions apart and the film unpolarised. Then r²SCAN relaxed it for up to about eight steps at one k-point, with the channel's inner planes held, and lined up the two sides by the potentials at their atoms. The insulator's edges are medians over 6 cells of the glass alone, which PET-MAD quenched and r²SCAN relaxed. They are from PBE0 with 1/ε∞ of exact exchange, in one snapshot of PET-MAD's zero-point and 300 K vibrations. The channel's edges are HSE06's at r²SCAN's lattice, with the valence edge raised as spin–orbit coupling raises r²SCAN's. The code is our DFT code, but for the channel's lattice and spin–orbit shift and the glass's ε∞, which are VASP's.", "check_against_measurements": {"summary": "This method failed its check, against internal photoemission from one group on 12 channels and photoemission from seven groups on silicon. Between channels, a change in the insulator's conduction edge over the channel's valence edge was 0.68 eV off (root mean square), where 0.5 was allowed and predicting no change gives 0.70. A change of insulator was 0.69 eV off for electrons, against 0.64, and 0.87 for holes, against 0.92. Without silica, both were about twice as far off as predicting no change. Against internal photoemission, the conduction edges of insulators other than silica lay 0.5 eV too low on silicon, on average, and 0.5 eV too high on germanium. Barriers for holes were 0.7 eV too high on average, and Al₂O₃'s and HfO₂'s on silicon 0.9 to 2.3 eV too high. Nine of the alloy channels weren't compared, SiGe among them. The channel's gap, which the barrier for electrons subtracts, is unchecked, as are the density, the permittivity and the bonds.", "properties": {}}, "caveats": ["The potential feels no long-range field, and it sets where the ions near the interface end up, and so the interface's dipole. Melting eight pairs again in r²SCAN moved their mean barriers by up to 0.7 eV, and the standard errors leave that out.", "A stack has a gap if r²SCAN gives it over 0.3 eV at its one k-point. The others are averaged in, and the mean is unsound if they are the majority.", "By our own rule, a cell is partly crystallised if its cations' strongest Bragg peak is over half a perfect crystal's. Glassy ones have 0.15 to 0.4 of it, and some lie between.", "The hybrid's gaps of these glasses can miss those of real films by about 2 eV either way. Silica's is 9.9 eV against a measured 8.9 (Afanas'ev and Stesmans, 2000)."], "this_stack": {"electron_barrier_ev": null, "hole_barrier_ev": null, "r2scan_gap_at_one_k_point_ev": 0.02}, "mean_of_all_stacks": {"electron_barrier_ev": null, "hole_barrier_ev": null, "percent_with_a_gap": 0.0}, "partly_crystallised": false, "strongest_bragg_peak_of_the_cations": 0.148, "mean_atom_of_the_channel_faces": {"bonds_to_insulator_anions": 2.0, "bonds_to_insulator_cations": 0.062, "bonds_along_the_face": 0.0, "share_with_under_four_bonds": 0.0}, "largest_force_left_ev_angstrom": 0.088, "quench_ps": 13.8, "structure_from_learned_potential": {"lattice_angstrom": [[10.88, 0.0, 0.0], [0.0, 10.88, 0.0], [0.0, 0.0, 32.967]], "sites_fractional": [["Si", 0.9929, 0.9701, 0.4079], ["Si", 0.2785, 0.2731, 0.4132], ["Si", 0.0394, 0.5096, 0.4101], ["Si", 0.2345, 0.7324, 0.4109], ["Si", 0.5331, 0.0141, 0.4143], ["Si", 0.7457, 0.218, 0.4217], ["Si", 0.488, 0.4812, 0.4136], ["Si", 0.7825, 0.7683, 0.4191], ["Si", 0.1389, 0.3712, 0.3678], ["Si", 0.3833, 0.1215, 0.3742], ["Si", 0.129, 0.8652, 0.3667], ["Si", 0.3833, 0.6253, 0.3717], ["Si", 0.6365, 0.3684, 0.3769], ["Si", 0.8813, 0.1239, 0.3733], ["Si", 0.6373, 0.8705, 0.3736], ["Si", 0.8794, 0.6193, 0.3756], ["Si", 0.0014, 0.2499, 0.3306], ["Si", 0.2543, 0.0024, 0.3308], ["Si", 0.9956, 0.7432, 0.3294], ["Si", 0.257, 0.5049, 0.3288], ["Si", 0.5049, 0.2512, 0.3322], ["Si", 0.7537, 0.0014, 0.3309], ["Si", 0.5055, 0.7532, 0.3313], ["Si", 0.7514, 0.4983, 0.3331], ["Si", 0.125, 0.125, 0.2888], ["Si", 0.375, 0.375, 0.2888], ["Si", 0.125, 0.625, 0.2888], ["Si", 0.375, 0.875, 0.2888], ["Si", 0.625, 0.125, 0.2888], ["Si", 0.875, 0.375, 0.2888], ["Si", 0.625, 0.625, 0.2888], ["Si", 0.875, 0.875, 0.2888], ["Si", 0.0, 0.0, 0.2475], ["Si", 0.25, 0.25, 0.2475], ["Si", 0.0, 0.5, 0.2475], ["Si", 0.25, 0.75, 0.2475], ["Si", 0.5, 0.0, 0.2475], ["Si", 0.75, 0.25, 0.2475], ["Si", 0.5, 0.5, 0.2475], ["Si", 0.75, 0.75, 0.2475], ["Si", 0.125, 0.375, 0.2063], ["Si", 0.375, 0.125, 0.2063], ["Si", 0.125, 0.875, 0.2063], ["Si", 0.375, 0.625, 0.2063], ["Si", 0.625, 0.375, 0.2063], ["Si", 0.875, 0.125, 0.2063], ["Si", 0.625, 0.875, 0.2063], ["Si", 0.875, 0.625, 0.2063], ["Si", 0.0, 0.25, 0.165], ["Si", 0.25, 0.0, 0.165], ["Si", 0.0, 0.75, 0.165], ["Si", 0.25, 0.5, 0.165], ["Si", 0.5, 0.25, 0.165], ["Si", 0.75, 0.0, 0.165], ["Si", 0.5, 0.75, 0.165], ["Si", 0.75, 0.5, 0.165], ["Si", 0.125, 0.125, 0.1238], ["Si", 0.375, 0.375, 0.1238], ["Si", 0.125, 0.625, 0.1238], ["Si", 0.375, 0.875, 0.1238], ["Si", 0.625, 0.125, 0.1238], ["Si", 0.875, 0.375, 0.1238], ["Si", 0.625, 0.625, 0.1238], ["Si", 0.875, 0.875, 0.1238], ["Si", 0.9941, 0.004, 0.0812], ["Si", 0.2525, 0.2494, 0.0818], ["Si", 0.9973, 0.4992, 0.0825], ["Si", 0.2461, 0.7569, 0.0806], ["Si", 0.496, 0.0031, 0.0808], ["Si", 0.7481, 0.2563, 0.0819], ["Si", 0.492, 0.5069, 0.0814], ["Si", 0.753, 0.7515, 0.0823], ["Si", 0.1298, 0.3807, 0.0422], ["Si", 0.3683, 0.1245, 0.0365], ["Si", 0.1124, 0.8775, 0.0386], ["Si", 0.3734, 0.638, 0.0373], ["Si", 0.6158, 0.3785, 0.0416], ["Si", 0.878, 0.1391, 0.0392], ["Si", 0.6347, 0.8856, 0.0417], ["Si", 0.8718, 0.6207, 0.0404], ["Si", 0.0364, 0.2353, 0.9989], ["Si", 0.2249, 0.0088, 0.9949], ["Si", 0.0021, 0.7328, 0.9967], ["Si", 0.2184, 0.5329, 0.9993], ["Si", 0.5054, 0.2488, 0.9965], ["Si", 0.7217, 0.0477, 0.0002], ["Si", 0.5374, 0.7406, 0.0005], ["Si", 0.7259, 0.5132, 0.9996], ["Si", 0.7958, 0.0267, 0.9072], ["O", 0.4661, 0.3084, 0.9535], ["O", 0.1562, 0.0096, 0.6718], ["Ga", 0.232, 0.1157, 0.6341], ["Ga", 0.8239, 0.336, 0.7487], ["O", 0.3817, 0.3779, 0.4237], ["Ga", 0.7854, 0.2311, 0.5203], ["Ga", 0.3729, 0.8788, 0.4859], ["O", 0.2946, 0.2188, 0.67], ["Ga", 0.0757, 0.4136, 0.6893], ["O", 0.0446, 0.1162, 0.5207], ["Ga", 0.318, 0.545, 0.7321], ["O", 0.8658, 0.2586, 0.8008], ["O", 0.6988, 0.4277, 0.7719], ["Ga", 0.2849, 0.8327, 0.5995], ["Ga", 0.8831, 0.3274, 0.6181], ["O", 0.8859, 0.8764, 0.4239], ["O", 0.278, 0.5655, 0.6203], ["Ga", 0.3443, 0.0699, 0.5569], ["O", 0.0571, 0.195, 0.875], ["O", 0.2197, 0.2359, 0.4569], ["O", 0.2085, 0.712, 0.8834], ["O", 0.944, 0.9992, 0.9043], ["Ga", 0.8616, 0.7581, 0.9078], ["O", 0.9785, 0.9847, 0.598], ["Si", 0.1324, 0.7639, 0.7496], ["O", 0.0209, 0.0666, 0.7475], ["O", 0.1339, 0.1276, 0.9808], ["Ga", 0.1723, 0.0163, 0.7274], ["Ga", 0.7918, 0.5116, 0.9072], ["Ga", 0.2248, 0.3703, 0.8362], ["O", 0.6093, 0.1418, 0.9907], ["O", 0.8083, 0.2419, 0.4656], ["O", 0.006, 0.3078, 0.9562], ["Ga", 0.735, 0.2591, 0.8418], ["Ga", 0.4554, 0.087, 0.7442], ["O", 0.2864, 0.1101, 0.7531], ["O", 0.9388, 0.8299, 0.5289], ["Si", 0.5112, 0.651, 0.7858], ["O", 0.7568, 0.4434, 0.6115], ["O", 0.3104, 0.5128, 0.5003], ["O", 0.2732, 0.9294, 0.9568], ["Ga", 0.5362, 0.732, 0.5635], ["Si", 0.1417, 0.6168, 0.6275], ["Ga", 0.442, 0.2842, 0.6773], ["Ga", 0.6597, 0.4887, 0.6568], ["O", 0.6326, 0.6426, 0.8127], ["O", 0.2346, 0.4017, 0.7188], ["O", 0.2205, 0.1826, 0.5803], ["O", 0.4644, 0.2622, 0.7363], ["O", 0.5543, 0.5684, 0.5487], ["O", 0.2527, 0.857, 0.741], ["O", 0.3269, 0.9944, 0.6085], ["Ga", 0.083, 0.7396, 0.5406], ["O", 0.8211, 0.5728, 0.5395], ["O", 0.8039, 0.1841, 0.6338], ["O", 0.2512, 0.3361, 0.8904], ["O", 0.5426, 0.0095, 0.7814], ["Ga", 0.0389, 0.5162, 0.7805], ["Ga", 0.8622, 0.0094, 0.7262], ["O", 0.2569, 0.464, 0.9583], ["Ga", 0.454, 0.5857, 0.4992], ["Ga", 0.4317, 0.6048, 0.6423], ["Ga", 0.9401, 0.8673, 0.8112], ["O", 0.3633, 0.6652, 0.6941], ["O", 0.2695, 0.7937, 0.4535], ["O", 0.5368, 0.7658, 0.7524], ["Ga", 0.6496, 0.9839, 0.5617], ["O", 0.0329, 0.4354, 0.4527], ["Ga", 0.0837, 0.2489, 0.5541], ["O", 0.7465, 0.387, 0.6917], ["O", 0.7586, 0.1437, 0.8811], ["O", 0.4332, 0.5231, 0.886], ["O", 0.0718, 0.0047, 0.4469], ["O", 0.7477, 0.7282, 0.465], ["Ga", 0.0063, 0.1672, 0.7954], ["Ga", 0.5303, 0.3631, 0.7824], ["O", 0.4316, 0.8081, 0.8852], ["O", 0.1371, 0.276, 0.7957], ["O", 0.1826, 0.9828, 0.8794], ["O", 0.9496, 0.7845, 0.8595], ["O", 0.1568, 0.7721, 0.6342], ["O", 0.6618, 0.324, 0.5371], ["Ga", 0.588, 0.9912, 0.6665], ["O", 0.7697, 0.4514, 0.9575], ["Ga", 0.5903, 0.792, 0.9088], ["Ga", 0.3778, 0.4176, 0.9234], ["O", 0.4888, 0.9475, 0.4546], ["O", 0.4451, 0.9635, 0.6972], ["Ga", 0.72, 0.2247, 0.6801], ["O", 0.6338, 0.119, 0.4276], ["Ga", 0.9798, 0.5093, 0.545], ["O", 0.14, 0.6187, 0.4222], ["O", 0.5046, 0.0412, 0.5477], ["O", 0.7298, 0.8947, 0.8944], ["Ga", 0.7575, 0.5292, 0.8134], ["Ga", 0.1622, 0.0963, 0.479], ["Ga", 0.6493, 0.9016, 0.7605], ["O", 0.0497, 0.6172, 0.5058], ["O", 0.9069, 0.5938, 0.8017], ["O", 0.8182, 0.909, 0.7737], ["O", 0.5993, 0.6374, 0.6444], ["O", 0.9453, 0.588, 0.9014], ["O", 0.9822, 0.4114, 0.7386], ["O", 0.0258, 0.3181, 0.6471], ["O", 0.0738, 0.5668, 0.6671], ["O", 0.7878, 0.0658, 0.5403], ["O", 0.0537, 0.6169, 0.5861], ["Ga", 0.3646, 0.6593, 0.8648], ["Ga", 0.9466, 0.9938, 0.5435], ["O", 0.7609, 0.4266, 0.8597], ["O", 0.1682, 0.6159, 0.7519], ["Ga", 0.7981, 0.7338, 0.5168], ["O", 0.9973, 0.0257, 0.8275], ["O", 0.7116, 0.6678, 0.9044], ["O", 0.9058, 0.9548, 0.674], ["O", 0.9166, 0.2996, 0.5627], ["O", 0.9302, 0.7862, 0.9579], ["O", 0.1069, 0.4013, 0.534], ["Ga", 0.2728, 0.8663, 0.9055], ["O", 0.5234, 0.8135, 0.9585], ["O", 0.2108, 0.8327, 0.5509], ["O", 0.6262, 0.6229, 0.9907], ["O", 0.3522, 0.3672, 0.7992], ["O", 0.7763, 0.028, 0.9555], ["Ga", 0.0576, 0.6448, 0.8631], ["O", 0.4911, 0.4328, 0.6597], ["O", 0.079, 0.7943, 0.7931], ["O", 0.6786, 0.9683, 0.6192], ["O", 0.4336, 0.7581, 0.6071], ["O", 0.3863, 0.6778, 0.8099], ["O", 0.2901, 0.0204, 0.5063], ["O", 0.6942, 0.9554, 0.7088], ["O", 0.1256, 0.5118, 0.8307], ["O", 0.6812, 0.8151, 0.5514], ["O", 0.1142, 0.6355, 0.9865], ["Ga", 0.1139, 0.2844, 0.917], ["Ga", 0.843, 0.021, 0.6273], ["Ga", 0.6908, 0.4711, 0.5585], ["Si", 0.0518, 0.0455, 0.8743], ["Ga", 0.2721, 0.28, 0.7579], ["O", 0.8035, 0.1757, 0.7255], ["O", 0.0407, 0.8014, 0.7139], ["O", 0.5833, 0.2585, 0.8205], ["O", 0.567, 0.1645, 0.6683], ["Ga", 0.1578, 0.4909, 0.486], ["O", 0.5407, 0.5451, 0.4542], ["Ga", 0.4051, 0.8119, 0.718], ["O", 0.4465, 0.7542, 0.5156], ["O", 0.4756, 0.5279, 0.7571], ["Ga", 0.0523, 0.8755, 0.6636]]}, "structure_after_r2scan": {"lattice_angstrom": [[10.88, 0.0, 0.0], [0.0, 10.88, 0.0], [0.0, 0.0, 32.967]], "sites_fractional": [["Si", 0.9867, 0.9685, 0.4099], ["Si", 0.2757, 0.2682, 0.4126], ["Si", 0.0338, 0.5092, 0.4095], ["Si", 0.2276, 0.7322, 0.4111], ["Si", 0.5242, 0.0105, 0.4136], ["Si", 0.7335, 0.2167, 0.4157], ["Si", 0.4845, 0.4757, 0.4139], ["Si", 0.7766, 0.7643, 0.4193], ["Si", 0.1361, 0.3699, 0.3681], ["Si", 0.378, 0.118, 0.373], ["Si", 0.1251, 0.8677, 0.3675], ["Si", 0.379, 0.6232, 0.3732], ["Si", 0.6306, 0.3688, 0.3745], ["Si", 0.8793, 0.1209, 0.3727], ["Si", 0.6317, 0.8663, 0.3741], ["Si", 0.8741, 0.6173, 0.3753], ["Si", 1.0, 0.2485, 0.3305], ["Si", 0.2507, 0.0, 0.3302], ["Si", 0.9937, 0.7431, 0.3302], ["Si", 0.2548, 0.5033, 0.3295], ["Si", 0.5008, 0.2485, 0.3316], ["Si", 0.7504, 0.9974, 0.3313], ["Si", 0.5015, 0.7495, 0.3316], ["Si", 0.7493, 0.4975, 0.332], ["Si", 0.125, 0.125, 0.2888], ["Si", 0.375, 0.375, 0.2888], ["Si", 0.125, 0.625, 0.2888], ["Si", 0.375, 0.875, 0.2888], ["Si", 0.625, 0.125, 0.2888], ["Si", 0.875, 0.375, 0.2888], ["Si", 0.625, 0.625, 0.2888], ["Si", 0.875, 0.875, 0.2888], ["Si", 0.0, 0.0, 0.2475], ["Si", 0.25, 0.25, 0.2475], ["Si", 0.0, 0.5, 0.2475], ["Si", 0.25, 0.75, 0.2475], ["Si", 0.5, 0.0, 0.2475], ["Si", 0.75, 0.25, 0.2475], ["Si", 0.5, 0.5, 0.2475], ["Si", 0.75, 0.75, 0.2475], ["Si", 0.125, 0.375, 0.2063], ["Si", 0.375, 0.125, 0.2063], ["Si", 0.125, 0.875, 0.2063], ["Si", 0.375, 0.625, 0.2063], ["Si", 0.625, 0.375, 0.2063], ["Si", 0.875, 0.125, 0.2063], ["Si", 0.625, 0.875, 0.2063], ["Si", 0.875, 0.625, 0.2063], ["Si", 0.0, 0.25, 0.165], ["Si", 0.25, 0.0, 0.165], ["Si", 0.0, 0.75, 0.165], ["Si", 0.25, 0.5, 0.165], ["Si", 0.5, 0.25, 0.165], ["Si", 0.75, 0.0, 0.165], ["Si", 0.5, 0.75, 0.165], ["Si", 0.75, 0.5, 0.165], ["Si", 0.125, 0.125, 0.1238], ["Si", 0.375, 0.375, 0.1238], ["Si", 0.125, 0.625, 0.1238], ["Si", 0.375, 0.875, 0.1238], ["Si", 0.625, 0.125, 0.1238], ["Si", 0.875, 0.375, 0.1238], ["Si", 0.625, 0.625, 0.1238], ["Si", 0.875, 0.875, 0.1238], ["Si", 0.9936, 0.0049, 0.0818], ["Si", 0.2506, 0.2506, 0.0818], ["Si", 0.9973, 0.4992, 0.0827], ["Si", 0.2435, 0.76, 0.081], ["Si", 0.4944, 0.0035, 0.0815], ["Si", 0.7468, 0.2567, 0.0824], ["Si", 0.4905, 0.5077, 0.0823], ["Si", 0.7521, 0.7516, 0.0828], ["Si", 0.1303, 0.3828, 0.0416], ["Si", 0.3655, 0.1238, 0.0372], ["Si", 0.1086, 0.8801, 0.0381], ["Si", 0.3714, 0.6399, 0.0392], ["Si", 0.6106, 0.3765, 0.0428], ["Si", 0.8752, 0.1371, 0.0397], ["Si", 0.632, 0.8848, 0.0428], ["Si", 0.8688, 0.6186, 0.0412], ["Si", 0.0288, 0.2402, 0.0002], ["Si", 0.2228, 0.0126, 0.9952], ["Si", 0.9989, 0.7309, 0.9988], ["Si", 0.2205, 0.5382, 0.0], ["Si", 0.5027, 0.245, 0.9983], ["Si", 0.7177, 0.0446, 0.0022], ["Si", 0.5338, 0.7395, 0.0028], ["Si", 0.7197, 0.5113, 0.0023], ["Si", 0.7869, 0.0149, 0.9096], ["O", 0.4587, 0.2998, 0.9549], ["O", 0.1515, 0.0024, 0.6744], ["Ga", 0.2285, 0.1067, 0.6363], ["Ga", 0.8153, 0.3276, 0.753], ["O", 0.3838, 0.3671, 0.4233], ["Ga", 0.7391, 0.2127, 0.5105], ["Ga", 0.364, 0.8776, 0.4858], ["O", 0.29, 0.2115, 0.6718], ["Ga", 0.0651, 0.4113, 0.6962], ["O", 0.0368, 0.1253, 0.5229], ["Ga", 0.3061, 0.5381, 0.7361], ["O", 0.8546, 0.2457, 0.8044], ["O", 0.6875, 0.4174, 0.7755], ["Ga", 0.2764, 0.8242, 0.6011], ["Ga", 0.8758, 0.3363, 0.6254], ["O", 0.8786, 0.8732, 0.4232], ["O", 0.2693, 0.5612, 0.6231], ["Ga", 0.3379, 0.0666, 0.5583], ["O", 0.052, 0.1701, 0.8785], ["O", 0.2156, 0.2273, 0.4555], ["O", 0.2034, 0.6985, 0.8883], ["O", 0.9337, 0.9807, 0.9065], ["Ga", 0.853, 0.7493, 0.9109], ["O", 0.9668, 0.9969, 0.5963], ["Si", 0.1211, 0.7578, 0.7515], ["O", 0.0122, 0.0616, 0.7505], ["O", 0.1341, 0.136, 0.9773], ["Ga", 0.1636, 0.0133, 0.7302], ["Ga", 0.7851, 0.5015, 0.9107], ["Ga", 0.2165, 0.3632, 0.8422], ["O", 0.6085, 0.1408, 0.9911], ["O", 0.7901, 0.2476, 0.4607], ["O", 0.9962, 0.3059, 0.9567], ["Ga", 0.7256, 0.2508, 0.8456], ["Ga", 0.449, 0.0838, 0.7451], ["O", 0.28, 0.1052, 0.755], ["O", 0.9289, 0.8304, 0.5306], ["Si", 0.4977, 0.6456, 0.7887], ["O", 0.7423, 0.4445, 0.6147], ["O", 0.3022, 0.5294, 0.4869], ["O", 0.2724, 0.9344, 0.9568], ["Ga", 0.5255, 0.7259, 0.5629], ["Si", 0.1328, 0.6117, 0.6306], ["Ga", 0.4346, 0.2799, 0.6808], ["Ga", 0.6484, 0.4872, 0.6608], ["O", 0.6158, 0.6325, 0.8168], ["O", 0.2239, 0.3936, 0.7235], ["O", 0.2178, 0.179, 0.5831], ["O", 0.4563, 0.2599, 0.7398], ["O", 0.5474, 0.5622, 0.5482], ["O", 0.2407, 0.8511, 0.743], ["O", 0.3203, 0.9856, 0.6093], ["Ga", 0.0699, 0.7361, 0.5429], ["O", 0.8162, 0.5697, 0.5417], ["O", 0.7922, 0.1884, 0.6345], ["O", 0.2391, 0.3169, 0.8957], ["O", 0.5394, 0.0085, 0.7819], ["Ga", 0.0246, 0.5183, 0.7859], ["Ga", 0.8542, 0.0039, 0.7282], ["O", 0.2694, 0.4858, 0.9579], ["Ga", 0.4501, 0.583, 0.4976], ["Ga", 0.4211, 0.6006, 0.6461], ["Ga", 0.9257, 0.8489, 0.8138], ["O", 0.3502, 0.6577, 0.6977], ["O", 0.2573, 0.8001, 0.453], ["O", 0.526, 0.7599, 0.7555], ["Ga", 0.6413, 0.9785, 0.5633], ["O", 0.0244, 0.436, 0.4521], ["Ga", 0.0849, 0.2536, 0.5571], ["O", 0.7382, 0.3843, 0.6945], ["O", 0.7523, 0.1336, 0.8838], ["O", 0.4087, 0.4958, 0.88], ["O", 0.0498, 0.003, 0.4523], ["O", 0.743, 0.7252, 0.4656], ["Ga", 0.9966, 0.1555, 0.8005], ["Ga", 0.5178, 0.3551, 0.7868], ["O", 0.4248, 0.7913, 0.8874], ["O", 0.1282, 0.2633, 0.8019], ["O", 0.1708, 0.9555, 0.8796], ["O", 0.9431, 0.7704, 0.8626], ["O", 0.148, 0.7672, 0.6368], ["O", 0.6613, 0.3179, 0.5407], ["Ga", 0.5813, 0.9835, 0.6682], ["O", 0.7576, 0.4429, 0.9604], ["Ga", 0.5836, 0.782, 0.9113], ["Ga", 0.3691, 0.4043, 0.9241], ["O", 0.4804, 0.9507, 0.4554], ["O", 0.4378, 0.9558, 0.6993], ["Ga", 0.7127, 0.222, 0.6824], ["O", 0.6242, 0.1178, 0.4257], ["Ga", 0.9779, 0.4968, 0.5497], ["O", 0.1273, 0.6236, 0.4214], ["O", 0.5004, 0.0487, 0.5495], ["O", 0.7196, 0.8849, 0.8956], ["Ga", 0.7433, 0.5226, 0.8167], ["Ga", 0.1524, 0.0955, 0.4805], ["Ga", 0.6413, 0.8947, 0.7621], ["O", 0.0382, 0.6107, 0.5094], ["O", 0.8869, 0.5951, 0.8024], ["O", 0.8088, 0.8992, 0.7759], ["O", 0.5864, 0.6375, 0.6524], ["O", 0.9368, 0.5788, 0.9066], ["O", 0.971, 0.4092, 0.7451], ["O", 0.0049, 0.3077, 0.6591], ["O", 0.0659, 0.5595, 0.6701], ["O", 0.772, 0.0614, 0.5354], ["O", 0.0453, 0.6113, 0.5894], ["Ga", 0.3546, 0.6458, 0.8662], ["Ga", 0.9355, 0.9988, 0.5418], ["O", 0.7553, 0.4189, 0.8625], ["O", 0.1555, 0.6095, 0.7548], ["Ga", 0.792, 0.7281, 0.5179], ["O", 0.9838, 0.0088, 0.8297], ["O", 0.7039, 0.6577, 0.9064], ["O", 0.901, 0.9571, 0.6748], ["O", 0.9381, 0.3362, 0.5735], ["O", 0.9257, 0.7821, 0.9596], ["O", 0.1171, 0.3984, 0.5327], ["Ga", 0.2703, 0.8539, 0.9084], ["O", 0.5155, 0.8105, 0.9602], ["O", 0.2026, 0.8229, 0.5526], ["O", 0.623, 0.6227, 0.9918], ["O", 0.3409, 0.3593, 0.8036], ["O", 0.7691, 0.0153, 0.9576], ["Ga", 0.0536, 0.6338, 0.871], ["O", 0.4816, 0.4276, 0.6616], ["O", 0.0678, 0.7864, 0.795], ["O", 0.674, 0.9688, 0.6202], ["O", 0.4252, 0.7475, 0.6073], ["O", 0.3708, 0.6751, 0.8114], ["O", 0.2802, 0.0168, 0.5082], ["O", 0.6886, 0.9449, 0.7103], ["O", 0.1117, 0.5036, 0.8353], ["O", 0.671, 0.8101, 0.5518], ["O", 0.1134, 0.6379, 0.9874], ["Ga", 0.1106, 0.2446, 0.9232], ["Ga", 0.8376, 0.0265, 0.6285], ["Ga", 0.6878, 0.4692, 0.5601], ["Si", 0.042, 0.022, 0.8761], ["Ga", 0.2593, 0.2727, 0.7633], ["O", 0.7948, 0.1704, 0.7277], ["O", 0.0281, 0.7936, 0.7158], ["O", 0.5722, 0.2549, 0.8259], ["O", 0.5594, 0.1576, 0.6733], ["Ga", 0.1465, 0.4921, 0.4862], ["O", 0.5429, 0.533, 0.455], ["Ga", 0.3945, 0.806, 0.7205], ["O", 0.4393, 0.7513, 0.5147], ["O", 0.4632, 0.5215, 0.7607], ["Ga", 0.0446, 0.8707, 0.6667]]}, "definitions": "The barrier for holes is the channel's valence edge less the insulator's, and that for electrons is the insulator's conduction edge less the channel's. By our own rule, the glass's valence edge passes over one filled level for every 20 anions, which in oxides usually puts it 0.2 to 0.7 eV under the highest, and with nitrogen can put it further. Its conduction edge passes over up to as many empty levels that are spread over fewer than ten atoms.", "notes_on_the_results": {"why_null": "Most of this design's stacks have no gap, so charge can cross their interfaces and pin the line-up. The mean barriers are left null, as are those of each stack with no gap."}, "run_times": ["r²SCAN and HSE06 on the channel's crystal in our DFT code (8 atoms): 26 s on 16 vCPUs (Intel Xeon).", "melt, quench and vibrations of the glass with PET-MAD, 6 runs (125 atoms): 2,671 to 3,158 s each on 4 vCPUs (AMD EPYC).", "r²SCAN relaxation of the glass in our DFT code, 6 runs (125 atoms): 157 to 601 s each on 16 vCPUs (AMD EPYC, Intel Xeon).", "levels of the glass in our DFT code, once with HSE06 and twice with dielectric-dependent PBE0, 6 runs (125 atoms): 372 to 672 s each on 16 vCPUs (AMD EPYC).", "melt and quench of the insulator on the channel with PET-MAD, 10 runs (239 atoms): 637 to 1,332 s each on 16 vCPUs (AMD EPYC, Intel Xeon).", "r²SCAN relaxation of the stack in our DFT code, 10 runs (239 atoms): 122 to 452 s each on 16 vCPUs (AMD EPYC, Intel Xeon)."]}